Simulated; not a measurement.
{"material": "amorphous SiO₂/largely crystalline HfO₂ with an oxide layer of 75% Ta and 25% Lu", "family": "dipole layers between amorphous silica and largely crystalline hafnia", "design": {"dopant": "Lu", "codopant": "Ta", "share": 75}, "added_cations_1e14_per_cm2": {"Lu": 1.81, "Ta": 5.44}, "method": "Learned potentials made this structure. NEP89 quenched the two films, and PET-MAD relaxed them, and then, with every mass set to 25 u, melted the middle of the stack at 5000 K, held it at 3200 K for 4.5 ps, cooled it to 1400 K in 9 ps and then to 100 K, and relaxed it. r²SCAN at 500 eV (PAW, Γ point, dipole correction) then relaxed it for up to 12 steps, towards 0.12 eV/Å. Atoms tagged 0 stayed where the potentials put them, and those tagged 2 moved as one body. The undoped stacks' and crystalline oxides' values were calculated beforehand in the DFT code, with the same PAW files. A threshold shift is the vacuum step of a blank, which is the same stack with a layer of HfO₂, less this stack's.", "check_against_measurements": "This method missed its check: for six elements, differences between mean shifts were 0.32 V off, where 0.25 was allowed and predicting no change gives 0.44. That supports a large change's direction, and not its size. The other quantities are unchecked. No measured shift was compared for Lu.", "limits": "There is no silicon channel, gate metal or fixed charge, and the layer was put at the interface by hand. The potentials have no explicit long-range electrostatics. PET-MAD's energies favour large dipoles more than r²SCAN's do, so it probably exaggerates differences between layers. The slab's free faces can set its gap. The melt's height is fixed by an assumed volume for each oxide, which the added thickness mostly repeats.", "note": "This is one small glass. Its step scatters from glass to glass by 0.6 to 1.2 V, depending on the layer, so only the mean of many is a prediction. A state's shares are as the DFT code divides it among the atoms, and another division would give other shares.", "zero_of_the_shifts": "The blank only adds HfO₂ to HfO₂, which should shift nothing, yet its vacuum step lies 0.26 ± 0.05 V from that of the stack with no layer, for an unknown cause. So the zero of these shifts is unsure by about that much, and those from the blank were mostly more negative than the measured ones.", "threshold_shift_of_all_cells_V": {"mean": 0.035, "standard_error": 0.078, "cells": 127, "mean_from_the_stack_with_no_layer": 0.296}, "r2SCAN": {"vacuum_step_hafnia_less_silica_eV": -2.005, "slab_gap_eV": 2.63, "highest_filled_state_shares": {"O": 0.93, "Si": 0.04, "Hf": 0.01, "Ta": 0.01, "Lu": 0.02}, "lowest_empty_state_shares": {"O": 0.4, "Si": 0.0, "Hf": 0.53, "Ta": 0.07, "Lu": 0.0}, "threshold_shift_V": 0.006, "largest_force_left_eV_per_angstrom": 0.655, "dopants": {"Lu": {"effective_coordination_number": 4.67, "oxygen_bond_angstrom": 2.183, "share_of_its_oxygens_on_Si": 0.6, "share_of_its_oxygens_on_Hf": 0.2}, "Ta": {"effective_coordination_number": 4.51, "oxygen_bond_angstrom": 1.903, "share_of_its_oxygens_on_Si": 0.12, "share_of_its_oxygens_on_Hf": 0.68}}, "Si_O_Si_bridges": 44, "oxygens_on_one_Si": 8, "O_O_bonds": 0}, "HSE06_on_that_structure": {"vacuum_step_hafnia_less_silica_eV": -2.163, "slab_gap_eV": 3.69}, "structure_from_the_learned_potentials": {"cell_angstrom": [10.5, 10.5, 29.0], "elements": "O O O O Si O O Si O O O Si O O Si O O Si O O O O O O O O O O Si O Si O Si O O Si O Si O O O O Si O Si O O Si O O Si Si Si O O Si O O O O O Si Si O Si Si O Si Si Si O O O O O O O O O O O Hf Hf O Hf Hf O O O O O O O O O O O O O Hf O Hf O Hf O O O Hf O O O O Hf O O O O O Hf O Hf O Hf Hf Hf Hf Hf Hf Hf Hf O O O Hf Hf O O Hf O O O Hf O Hf O Ta Ta Ta O O O O O O Ta O O O O Ta O O Ta Lu O O O O O Lu", "tags": "10111101010011110011001101001001100010001001010101010111000000010100100111211111222121211122212122222212121112221111221211211111212212222222111211111111111111111111111111", "positions_angstrom": [[1.122, 1.974, 9.581], [8.316, 8.392, 5.203], [0.301, 2.85, 11.916], [2.836, 2.983, 11.249], [3.819, 1.768, 11.635], [8.888, 3.444, 9.56], [6.318, 6.711, 5.025], [6.466, 2.934, 13.02], [1.421, 1.264, 5.279], [6.65, 1.524, 9.612], [6.534, 1.057, 5.704], [5.37, 5.598, 5.716], [5.374, 9.451, 9.969], [4.13, 5.232, 9.487], [8.929, 9.873, 11.028], [6.923, 5.242, 18.512], [9.181, 1.003, 5.345], [1.27, 0.757, 8.576], [8.956, 0.918, 10.524], [1.08, 7.268, 10.445], [0.269, 9.429, 5.479], [5.67, 9.144, 5.511], [7.917, 9.324, 12.093], [3.567, 7.632, 8.771], [2.613, 5.385, 7.32], [6.396, 5.461, 10.84], [7.86, 4.992, 7.881], [8.038, 2.604, 7.061], [4.813, 5.629, 10.953], [3.978, 0.631, 5.479], [2.709, 4.539, 5.935], [9.397, 6.01, 9.988], [4.088, 8.417, 10.116], [3.137, 3.019, 6.233], [5.168, 0.045, 7.777], [8.206, 8.943, 8.104], [1.178, 9.761, 9.159], [0.126, 0.5, 5.862], [1.202, 4.577, 5.343], [2.591, 0.856, 7.649], [5.207, 2.157, 12.295], [9.595, 8.329, 7.525], [6.825, 8.054, 5.786], [4.864, 7.354, 11.063], [2.78, 1.459, 6.148], [4.103, 1.084, 10.174], [8.992, 4.563, 5.541], [0.347, 5.887, 10.823], [10.44, 6.802, 5.551], [7.625, 2.795, 11.841], [10.389, 5.257, 6.024], [1.249, 8.882, 10.514], [3.793, 6.082, 8.16], [10.49, 9.446, 11.37], [1.093, 4.609, 10.123], [8.014, 2.26, 10.35], [3.939, 5.173, 5.048], [8.042, 10.459, 7.538], [7.034, 8.044, 7.415], [0.086, 0.824, 7.474], [4.993, 6.322, 7.117], [9.786, 8.22, 5.91], [7.77, 4.099, 6.531], [8.32, 8.89, 9.711], [9.235, 4.966, 8.75], [5.394, 0.493, 9.355], [6.305, 4.276, 5.873], [5.329, 0.082, 6.154], [1.341, 3.106, 10.688], [7.97, 1.132, 6.426], [10.423, 5.112, 7.658], [2.825, 9.057, 10.927], [4.169, 10.306, 15.364], [5.008, 3.018, 17.869], [5.82, 7.043, 23.921], [9.916, 0.234, 20.322], [8.373, 1.782, 16.962], [9.406, 4.111, 20.169], [7.462, 6.788, 20.478], [3.126, 1.813, 19.008], [8.582, 1.791, 22.159], [1.862, 8.788, 23.547], [4.449, 0.039, 22.448], [9.666, 7.569, 14.806], [9.696, 3.541, 22.448], [7.328, 4.756, 20.262], [5.861, 5.286, 21.965], [6.173, 4.548, 16.069], [1.652, 5.107, 18.155], [10.006, 6.982, 20.312], [8.262, 7.037, 23.974], [3.01, 0.039, 23.972], [3.334, 5.29, 22.16], [4.728, 3.58, 20.334], [0.569, 7.041, 23.919], [7.255, 2.527, 19.526], [5.82, 3.539, 23.923], [0.612, 8.787, 21.962], [3.01, 3.539, 23.975], [1.862, 5.289, 23.547], [8.261, 0.038, 23.972], [7.114, 8.788, 23.549], [4.322, 2.661, 15.232], [1.863, 1.787, 23.548], [0.1, 1.644, 18.239], [0.611, 5.29, 21.961], [10.055, 10.206, 15.874], [9.083, 8.542, 16.535], [4.65, 7.479, 20.317], [3.333, 1.79, 22.159], [8.584, 8.788, 22.158], [8.582, 5.29, 22.157], [1.323, 1.551, 19.847], [8.966, 9.326, 18.457], [7.377, 9.383, 15.972], [4.163, 5.717, 17.908], [8.261, 3.54, 23.975], [5.86, 1.781, 21.966], [6.305, 2.466, 16.283], [0.61, 1.78, 21.964], [3.457, 3.883, 18.818], [1.726, 3.577, 20.151], [7.113, 1.787, 23.55], [6.582, 8.422, 20.024], [5.546, 9.258, 16.546], [0.545, 5.241, 19.868], [5.39, 1.563, 19.387], [2.362, 6.794, 17.219], [4.448, 3.54, 22.452], [8.478, 0.954, 18.98], [3.01, 7.038, 23.973], [5.861, 8.787, 21.965], [6.145, 8.035, 18.133], [9.699, 0.04, 22.446], [7.113, 5.289, 23.55], [3.333, 8.789, 22.158], [0.57, 3.541, 23.917], [4.448, 7.041, 22.449], [5.82, 0.04, 23.921], [0.569, 0.039, 23.919], [0.155, 5.531, 12.378], [0.163, 8.697, 19.5], [1.804, 9.999, 19.726], [9.699, 7.04, 22.446], [0.485, 7.878, 17.591], [10.232, 1.451, 16.235], [8.36, 6.314, 14.622], [3.34, 8.735, 19.63], [9.283, 4.709, 14.479], [1.718, 1.399, 15.929], [2.718, 6.194, 15.486], [5.277, 7.349, 15.814], [5.824, 0.705, 17.512], [5.969, 4.368, 13.477], [5.926, 6.095, 17.093], [1.99, 7.38, 19.713], [10.119, 2.361, 14.618], [3.827, 5.304, 12.163], [6.99, 10.462, 19.843], [3.212, 1.256, 14.803], [1.968, 3.818, 14.091], [7.875, 6.71, 16.445], [0.255, 3.86, 13.51], [7.087, 7.461, 11.276], [4.442, 10.291, 20.248], [6.859, 2.13, 14.411], [3.034, 1.013, 12.902], [3.524, 8.593, 17.782], [7.344, 6.856, 13.229], [3.958, 4.874, 14.172]]}, "structure_after_r2SCAN": {"cell_angstrom": [10.5, 10.5, 29.0], "elements": "O O O O Si O O Si O O O Si O O Si O O Si O O O O O O O O O O Si O Si O Si O O Si O Si O O O O Si O Si O O Si O O Si Si Si O O Si O O O O O Si Si O Si Si O Si Si Si O O O O O O O O O O O Hf Hf O Hf Hf O O O O O O O O O O O O O Hf O Hf O Hf O O O Hf O O O O Hf O O O O O Hf O Hf O Hf Hf Hf Hf Hf Hf Hf Hf O O O Hf Hf O O Hf O O O Hf O Hf O Ta Ta Ta O O O O O O Ta O O O O Ta O O Ta Lu O O O O O Lu", "tags": "10111101010011110011001101001001100010001001010101010111000000010100100111211111222121211122212122222212121112221111221211211111212212222222111211111111111111111111111111", "positions_angstrom": [[1.204, 2.05, 9.498], [8.316, 8.392, 5.203], [0.548, 2.932, 11.84], [3.048, 3.054, 11.049], [4.016, 1.872, 11.541], [9.025, 3.42, 9.432], [6.318, 6.711, 5.025], [6.769, 2.99, 12.832], [1.421, 1.264, 5.279], [6.792, 1.457, 9.534], [6.534, 1.057, 5.704], [5.37, 5.598, 5.716], [5.464, 9.402, 9.936], [4.187, 5.239, 9.468], [9.004, 9.946, 10.999], [7.707, 5.449, 18.076], [9.181, 1.003, 5.345], [1.27, 0.757, 8.576], [9.158, 0.91, 10.337], [1.118, 7.32, 10.495], [0.269, 9.429, 5.479], [5.67, 9.144, 5.511], [7.875, 9.552, 12.008], [3.581, 7.63, 8.788], [2.613, 5.385, 7.32], [6.522, 5.626, 10.631], [7.86, 4.992, 7.881], [8.038, 2.604, 7.061], [4.956, 5.676, 10.867], [3.978, 0.631, 5.479], [2.709, 4.539, 5.935], [9.473, 5.976, 9.997], [4.129, 8.416, 10.118], [3.137, 3.019, 6.233], [5.168, 0.045, 7.777], [8.206, 8.943, 8.104], [1.164, 9.785, 9.199], [0.126, 0.5, 5.862], [1.202, 4.577, 5.343], [2.591, 0.856, 7.649], [5.391, 2.289, 12.235], [9.595, 8.329, 7.525], [6.825, 8.054, 5.786], [4.876, 7.37, 11.1], [2.78, 1.459, 6.148], [4.272, 1.082, 10.144], [8.992, 4.563, 5.541], [0.409, 5.916, 10.824], [10.44, 6.802, 5.551], [7.851, 2.781, 11.642], [10.389, 5.257, 6.024], [1.291, 8.924, 10.559], [3.793, 6.082, 8.16], [10.52, 9.458, 11.426], [1.241, 4.71, 10.117], [8.182, 2.216, 10.177], [3.939, 5.173, 5.048], [8.042, 10.459, 7.538], [7.034, 8.044, 7.415], [0.086, 0.824, 7.474], [4.993, 6.322, 7.117], [9.786, 8.22, 5.91], [7.77, 4.099, 6.531], [8.384, 8.89, 9.712], [9.235, 4.966, 8.75], [5.512, 0.456, 9.321], [6.305, 4.276, 5.873], [5.329, 0.082, 6.154], [1.525, 3.18, 10.578], [7.97, 1.132, 6.426], [10.423, 5.112, 7.658], [2.883, 9.112, 10.908], [4.613, 10.409, 15.118], [5.634, 3.174, 17.624], [6.466, 7.166, 23.579], [10.533, 0.343, 20.009], [8.887, 1.87, 16.768], [10.039, 4.256, 19.81], [8.104, 6.948, 20.141], [3.74, 1.95, 18.686], [9.229, 1.914, 21.817], [2.509, 8.911, 23.206], [5.095, 0.163, 22.106], [10.489, 7.89, 14.579], [10.342, 3.665, 22.106], [7.997, 4.928, 19.854], [6.507, 5.409, 21.623], [6.599, 4.62, 15.781], [2.294, 5.235, 17.835], [10.641, 7.091, 19.996], [8.908, 7.161, 23.632], [3.656, 0.162, 23.63], [3.98, 5.413, 21.818], [5.317, 3.709, 20.025], [1.215, 7.164, 23.578], [7.839, 2.725, 19.261], [6.466, 3.662, 23.581], [1.258, 8.911, 21.621], [3.656, 3.662, 23.634], [2.508, 5.412, 23.206], [8.907, 0.162, 23.63], [7.761, 8.911, 23.207], [4.82, 2.724, 15.092], [2.509, 1.91, 23.206], [0.641, 1.852, 18.026], [1.257, 5.413, 21.62], [10.623, 10.278, 15.797], [9.535, 8.646, 16.294], [5.306, 7.635, 19.963], [3.979, 1.914, 21.817], [9.231, 8.912, 21.817], [9.228, 5.413, 21.816], [1.958, 1.682, 19.54], [9.466, 9.346, 18.251], [7.912, 9.553, 15.643], [4.81, 5.864, 17.585], [8.907, 3.664, 23.633], [6.507, 1.904, 21.624], [6.835, 2.542, 16.047], [1.256, 1.903, 21.622], [4.069, 4.039, 18.503], [2.354, 3.713, 19.838], [7.759, 1.91, 23.208], [7.24, 8.574, 19.649], [6.078, 9.396, 16.229], [1.186, 5.386, 19.524], [5.948, 1.698, 19.115], [2.954, 6.946, 16.931], [5.094, 3.664, 22.11], [9.057, 1.176, 18.778], [3.656, 7.162, 23.631], [6.507, 8.91, 21.623], [6.808, 8.161, 17.764], [10.345, 0.163, 22.104], [7.759, 5.412, 23.208], [3.979, 8.912, 21.816], [1.216, 3.664, 23.576], [5.094, 7.164, 22.107], [6.466, 0.163, 23.579], [1.215, 0.163, 23.578], [0.263, 5.606, 12.43], [0.75, 8.818, 19.179], [2.402, 10.13, 19.355], [10.345, 7.163, 22.104], [1.065, 7.968, 17.33], [10.751, 1.53, 16.074], [9.413, 6.48, 14.122], [3.944, 8.86, 19.325], [10.171, 4.824, 14.685], [2.211, 1.524, 15.814], [3.185, 6.227, 15.227], [5.814, 7.496, 15.477], [6.311, 0.815, 17.23], [6.427, 4.471, 13.244], [6.55, 6.224, 16.694], [2.627, 7.482, 19.418], [10.523, 2.306, 14.395], [4.113, 5.215, 12.12], [7.566, 10.652, 19.543], [3.647, 1.38, 14.626], [2.516, 3.654, 13.981], [8.455, 6.825, 15.79], [0.771, 3.8, 13.504], [7.2, 7.57, 11.194], [5.032, 10.431, 19.943], [7.259, 2.17, 14.173], [3.252, 1.084, 12.771], [4.147, 8.731, 17.481], [8.277, 6.842, 12.758], [4.481, 4.855, 14.098]]}, "run_times": ["melt and quench of 2 cells with the learned potential PET-MAD, 64 runs (170 atoms): 3,289 to 6,056 s each on 4 vCPUs (AMD EPYC, Intel Xeon).", "r²SCAN relaxation, 127 runs (170 atoms): 133 to 1,243 s each on 16 vCPUs (AMD EPYC, Intel Xeon).", "HSE06 single point, 4 runs (170 atoms): 658 to 1,104 s each on 16 vCPUs (AMD EPYC, Intel Xeon)."]}